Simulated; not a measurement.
{"what": "the O 1s XPS line, atom by atom", "series": ["the O 1s line in this stack, by the atom's bonds and depth, with typical atoms of the commonest and the most unlike bondings", "the core lines of amorphous HfO₂ between electrodes, by the electrode", "the O 1s line of O in each bonding at an interface, from that of the amorphous HfO₂ there, by the stack"], "stack": "amorphous HfO₂ between TaN(001) electrodes", "model": "The clean cell has 301 atoms and an area of 126 Å², with sides of 11.2 and 11.2 Å. It repeats the electrode and the oxide with no vacuum, so it's a shorted capacitor with two interfaces, whose outer planes of metal are 18.6 Å apart. The electrode is 5 atomic planes of stoichiometric rock-salt TaN(001). It has r²SCAN's lattice. The oxide has its exact formula, with no further oxygen for the electrode. So thin a glass lies partly in layers along the electrodes. The learned potential PET-MAD melted the oxide and cooled it over 19 ps to its bulk's density, with springs that kept the electrode whole and the layers from mixing. r²SCAN took the lowest of 3 such stacks, moved oxygen between its faces and its middle to let out a frozen charge, tried 28 local disturbances on it (none of the last round lowered it by over 0.06 eV), and relaxed its atoms and period. It is one model, and a real interface has many structures. A barrier comes from a straight line through the oxide's inner potentials, extended towards the metal, though in a glass they can bend. ", "method": "XPS binding energies by ΔSCF in VASP 6.6.1, with plane waves to 420 eV and PAW potentials, in the meta-GGA r²SCAN, the meta-GGA LAK and the GGA PBEsol, each self-consistent. A binding energy is the total energy with one core electron taken from one atom, less the ground state's, with the atoms held. The valence electrons relax about the hole. The hole is spherical and has no spin, and the other core electrons are frozen, so there are no multiplets, spin–orbit splittings, satellites or widths. The structures were relaxed beforehand in our DFT code's r²SCAN. The runs have the one k-point (¼, ¼, 0), 0.2 eV of Gaussian smearing and no spin. The electron goes to the Fermi level, so the cell stays neutral. The hole's periodic images are removed by this study's own model of a Gaussian charge between grounded plates, with the oxide's calculated optical permittivity. The metal's electrons screen the hole, partly on its own atom, whose gain is counted in the bands within about 1 eV of the Fermi level. Holes are made only in the metal and within about 5.5 Å of it, since in so small a cell a further one and its images can pull the oxide's conduction band down to the Fermi level. The PAW files are Hf_sv_GW, N, O and Ta_sv_GW. Where mixing didn't settle, a run went on by direct minimisation, and any error from FEXCP is that first try's.", "known_errors": "Against measurements, this study's HSE06 values (r²SCAN's at metals) were off on average by 0.32 eV (28.4%) in 55 shifts of atoms at interfaces or defects (with the right sign in 50 of the 51 of 0.3 eV or more), 0.33 eV (12.1%) in 16 shifts between layers (with the right sign in 16 of the 16 of 0.3 eV or more) and 0.42 eV (42% of a typical shift of 1 eV) in 38 lines counted from another element's or from a metal's Fermi level. Our marks are 25% with nine right signs in ten for each of the first two groups, and 0.5 eV for the third. By those, the first misses. Without GeO₂'s values, whose miss led us to change Ge's PAW file, the first group was 0.29 eV (26.6%) off, and the first misses. 49 more measured values have no calculated one. A measured peak's assignment to a bonding is itself often inferred, and some were measured on another shell, as Ga's and Ge's 3d. Of the shifts in the first two groups, O's 12 were 0.50 eV (32.1%) off. As a test of the frozen core, HSE06's shifts between gas molecules were set against all-electron ΔSCF in PySCF: O 1s was, on average over 15 shifts, 0.02 eV (1%) off. The oxide's binding energies include this model's interface dipole, and are probably too high: against 18 measurements, such stacks' barriers for electrons in our DFT code's HSE06 were 0.8 eV off on average (25%) with oxidised interfaces and 1.3 eV (42%) with stoichiometric ones, mostly too low. In r²SCAN, in two stacks on Ru, a 4 × 4 mesh of k-points lowered the metal's line by 0.12 to 0.13 eV, which can be most of a metal atom's shift, and six of the oxide's by up to 0.06 eV (6% of a shift of 1 eV). In four stacks, twice the area moved eight of the oxide's lines by −0.07 to +0.12 eV. It raised most those whose hole draws part of an electron into the oxide, as happens where the barrier is low. ", "conventions": "A shift is positive where the binding energy is higher, and counts from a layer's mean line in the clean stack: O 1s from that of the amorphous HfO₂. A mean line is that of the layer's regular inner atoms, with their mean initial state and the mean screening of up to three of them. In the oxide they are those 3 to 5.5 Å from the metal, which screens them more than it would a thick film, and so unevenly that this zero is uncertain by a few tenths of an eV. A shift's initial-state part is that of the core's Kohn–Sham level in the ground state, and its final-state part is the rest, which comes from how the hole is screened. Each binding energy is calculated as a difference from the same line in a gas, and put on an absolute scale by the measured O 1s at 539.9 eV in H₂O (as given in Huang, J. Chem. Theory Comput., 20, 7990, 2024). A shift uses no measured value. Bader charges are our DFT code's, in r²SCAN, without the hole. Atoms keep their numbers in the clean stack. A depth counts from the plane that divides two layers, which an interface's own atoms can lie on either side of.", "mean_lines": [{"line": "O 1s", "layer": "amorphous HfO₂", "inner_atoms": 33, "of_which_a_hole_counts_in_the_mean": 3, "shift_eV": "the zero", "O 1s binding energy from the Fermi level, eV": {"r²SCAN": 531.44, "LAK": 531.47, "PBEsol": 531.48}, "standard_deviation_of_their_initial_state_shifts_in_PBEsol_eV": 0.25, "part of the line that is screening by the other layers, in the continuum model, eV": -0.31}], "atoms_with_a_hole": [{"atom": "O182", "place": "1.9 Å into the amorphous HfO₂ from the electrode's outer plane at interface 1", "bonds_angstrom": {"Ta124": 2.031, "Hf183": 2.071, "Hf269": 2.112}, "bond_angles_degrees": [98, 106, 122], "bader_charge": -1.3, "O 1s shift, eV": {"r²SCAN": -0.37, "LAK": -0.37, "PBEsol": -0.32}, "parts_of_PBEsol's_shift_eV": {"initial_state": -0.01, "final_state": -0.31}, "O 1s binding energy from the Fermi level, eV": {"r²SCAN": 531.08, "LAK": 531.09, "PBEsol": 531.17}, "its_gain_of_electrons_with_the_hole_in_r²SCAN": 0.0}, {"atom": "O192", "place": "2.0 Å into the amorphous HfO₂ from the electrode's outer plane at interface 1", "bonds_angstrom": {"Ta119": 2.121, "Hf133": 2.174, "Hf232": 2.201, "Hf272": 2.217}, "bader_charge": -1.37, "O 1s shift, eV": {"r²SCAN": 0.19, "LAK": 0.17, "PBEsol": 0.23}, "parts_of_PBEsol's_shift_eV": {"initial_state": 0.39, "final_state": -0.16}, "O 1s binding energy from the Fermi level, eV": {"r²SCAN": 531.63, "LAK": 531.64, "PBEsol": 531.71}, "its_gain_of_electrons_with_the_hole_in_r²SCAN": 0.0}, {"atom": "O256", "place": "2.0 Å into the amorphous HfO₂ from the electrode's outer plane at interface 1", "bonds_angstrom": {"Hf272": 2.136, "Ta128": 2.161, "Hf183": 2.228, "Hf232": 2.674, "Hf269": 2.807}, "bader_charge": -1.38, "O 1s shift, eV": {"r²SCAN": -0.37, "LAK": -0.41, "PBEsol": -0.31}, "parts_of_PBEsol's_shift_eV": {"initial_state": 0.11, "final_state": -0.42}, "O 1s binding energy from the Fermi level, eV": {"r²SCAN": 531.08, "LAK": 531.06, "PBEsol": 531.18}, "its_gain_of_electrons_with_the_hole_in_r²SCAN": -0.01}, {"atom": "O163", "place": "4.1 Å into the amorphous HfO₂ from the electrode's outer plane at interface 1", "bonds_angstrom": {"Hf206": 2.125, "Hf167": 2.131, "Hf280": 2.175, "Hf284": 2.292}, "bader_charge": -1.36, "O 1s shift, eV": {"r²SCAN": 0.24, "LAK": 0.2, "PBEsol": 0.28}, "parts_of_PBEsol's_shift_eV": {"initial_state": 0.32, "final_state": -0.04}, "O 1s binding energy from the Fermi level, eV": {"r²SCAN": 531.68, "LAK": 531.67, "PBEsol": 531.76}, "its_gain_of_electrons_with_the_hole_in_r²SCAN": 0.0}, {"atom": "O202", "place": "4.1 Å into the amorphous HfO₂ from the electrode's outer plane at interface 1", "bonds_angstrom": {"Hf227": 1.989, "Hf164": 1.999, "Hf165": 2.521}, "bond_angles_degrees": [102, 110, 148], "bader_charge": -1.32, "O 1s shift, eV": {"r²SCAN": -0.28, "LAK": -0.26, "PBEsol": -0.28}, "parts_of_PBEsol's_shift_eV": {"initial_state": -0.3, "final_state": 0.02}, "O 1s binding energy from the Fermi level, eV": {"r²SCAN": 531.16, "LAK": 531.21, "PBEsol": 531.2}, "its_gain_of_electrons_with_the_hole_in_r²SCAN": 0.0}, {"atom": "O233", "place": "4.3 Å into the amorphous HfO₂ from the electrode's outer plane at interface 1", "bonds_angstrom": {"Hf251": 2.241, "Hf186": 2.254, "Hf269": 2.301, "Hf213": 2.412, "Hf265": 2.697}, "bader_charge": -1.42, "O 1s shift, eV": {"r²SCAN": -0.04, "LAK": -0.07, "PBEsol": -0.04}, "parts_of_PBEsol's_shift_eV": {"initial_state": 0.2, "final_state": -0.24}, "O 1s binding energy from the Fermi level, eV": {"r²SCAN": 531.41, "LAK": 531.4, "PBEsol": 531.45}, "its_gain_of_electrons_with_the_hole_in_r²SCAN": 0.0}, {"atom": "O298", "place": "4.2 Å into the amorphous HfO₂ from the electrode's outer plane at interface 2", "bonds_angstrom": {"Hf225": 2.074, "Hf281": 2.092, "Hf249": 2.215}, "bond_angles_degrees": [112, 121, 126], "bader_charge": -1.36, "O 1s shift, eV": {"r²SCAN": 0.07, "LAK": 0.09, "PBEsol": 0.05}, "parts_of_PBEsol's_shift_eV": {"initial_state": 0.02, "final_state": 0.03}, "O 1s binding energy from the Fermi level, eV": {"r²SCAN": 531.51, "LAK": 531.56, "PBEsol": 531.53}, "its_gain_of_electrons_with_the_hole_in_r²SCAN": 0.0}], "agreement_of_the_functionals_on_those_shifts": {"margin": 0.1, "all methods": {"on_each_atom's_sign": {"agree": 5, "disagree": 0, "too_close_to_tell": 2}, "on_each_pair's_order": {"agree": 15, "disagree": 0, "too_close_to_tell": 6}}, "LAK against r²SCAN": {"on_each_atom's_sign": {"agree": 5, "disagree": 0, "too_close_to_tell": 2}, "on_each_pair's_order": {"agree": 16, "disagree": 0, "too_close_to_tell": 5}, "mean_difference": -0.0129, "mean_absolute_difference_as_percent_of_the_mean_size": 10.9, "mean_absolute_difference_in_changes_between_atoms_as_percent_of_their_mean_size": 10.0}, "PBEsol against r²SCAN": {"on_each_atom's_sign": {"agree": 5, "disagree": 0, "too_close_to_tell": 2}, "on_each_pair's_order": {"agree": 16, "disagree": 0, "too_close_to_tell": 5}, "mean_difference": 0.0243, "mean_absolute_difference_as_percent_of_the_mean_size": 13.5, "mean_absolute_difference_in_changes_between_atoms_as_percent_of_their_mean_size": 11.5}}, "PBEsol's initial-state shifts of all the O atoms, with no hole": [{"layer": "amorphous HfO₂", "bonded_to": "two Hf", "atoms": 1, "mean_eV": -0.34}, {"layer": "amorphous HfO₂", "bonded_to": "three Hf", "atoms": 51, "mean_eV": -0.12, "range_eV": [-0.61, 0.33]}, {"layer": "amorphous HfO₂", "bonded_to": "four Hf", "atoms": 36, "mean_eV": 0.18, "range_eV": [-0.25, 0.62]}, {"layer": "amorphous HfO₂", "bonded_to": "five Hf", "atoms": 2, "mean_eV": 0.03, "range_eV": [-0.13, 0.2]}, {"layer": "amorphous HfO₂", "bonded_to": "four Hf and one Ta", "atoms": 2, "mean_eV": 0.34, "range_eV": [0.11, 0.57]}, {"layer": "amorphous HfO₂", "bonded_to": "three Hf and one Ta", "atoms": 11, "mean_eV": 0.33, "range_eV": [-0.03, 0.61]}, {"layer": "amorphous HfO₂", "bonded_to": "two Hf and one Ta", "atoms": 11, "mean_eV": -0.03, "range_eV": [-0.31, 0.17]}], "median minutes for one hole on 32 CPUs, with each functional starting from the last one's orbitals": {"PBEsol": 11.4, "r²SCAN": 4.6, "LAK": 5.8}, "run_times": ["single points of the ground state in VASP, in PBEsol, then r²SCAN, then LAK (301 atoms): 1,907 s on 32 vCPUs (AMD EPYC).", "single points with a core hole in VASP, in PBEsol, then r²SCAN, then LAK, 7 runs (301 atoms): 1,146 to 2,219 s each on 32 vCPUs (AMD EPYC, Intel Xeon)."]}